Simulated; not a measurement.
{"formula": "CrAgAu6", "space_group": "P4/mmm", "property": "optical response and colour of a metal", "method": {"name": "r²SCAN", "program": "dft", "known_error": "In our tests on 21 metals, its reflectance near 633 nm missed the measured one by 4 percentage points in the median, but by 19 to 28 in copper, TiN and AuAl₂, and in an earlier test by 38 in VN."}, "notes": ["The spectrum is that of independent particles, without local fields or spin–orbit coupling. The free electrons' damping isn't calculated, but taken as 0.1 eV. The transitions between bands are smeared by 0.1 eV, and their lifetimes, which would smooth peaks and dips, are left out.", "A reflectance is a flat surface's at normal incidence, and the colour is that of its mirror reflection in daylight. They and ε are means over polarisations. The film is free-standing and has that mean ε, and the sunlight is AM1.5G. The sphere is far smaller than the wavelength, and a value for a range is a mean over photon energy.", "r²SCAN puts the filled d bands of Au too high, so any transitions from them begin too low, in a true metal by some tenths of an eV. These are the figures of the magnetic order that is given, and can change much with that order. The plasma energy and colour can be far off if the moments are false.", "The lowest plasmon is taken as the first energy at which ε₁ rises through zero with an ε₂ under 2, or under 5 if that zero is sharp.", "The remaining notes are on the crystal's structure and ground state.", "r²SCAN puts the magnetic metals Cr, Fe and Co too low in energy beside many of their compounds, so one that has been made can seem unstable, most of all where that element is among its competing phases.", "r²SCAN can give a metal moments that are too large, or that the real one lacks, and can choose the wrong order."], "values": {"unscreened_plasma_energy_of_free_electrons_eV": 5.89, "least_unscreened_plasma_energy_over_polarisations_eV": 5.65, "polarisation_of_plasmon_and_onset": "none, as they are those of the mean ε", "lowest_plasmon_eV": null, "interband_onset_eV": null, "reflectance_percent": {"450 nm": 53, "550 nm": 63, "633 nm": 74, "650 nm": 75}, "permittivity_at_633_nm": {"ε1": -13, "ε2": 10}, "interband_ε2": {"0.5 eV": 126, "0.75 eV": 78, "1 eV": 37, "1.25 eV": 23, "1.5 eV": 17, "2 eV": 9.4, "3 eV": 8.1, "5 eV": 5.3}, "plasmonic_quality_−ε1/ε2_at_633_nm": 1.3, "colour_CIELAB": {"L*": 84, "a*": 6, "b*": 11, "C*": 12}, "sunlight_absorbed_by_an_opaque_piece_percent": 27, "daylight_through_a_10_nm_film_percent": 39, "width_of_hyperbolic_range_eV": 0.0, "absorption_of_a_small_sphere_in_water_um2_per_um3": {"400 to 700 nm": 26, "700 to 1350 nm": 2.9}, "mean_interband_ε2_from_800_to_2500_nm": 53}, "structure": {"cell": {"a": 4.112, "c": 8.158}, "sites": [["Cr", "1a", 0, 0, 0], ["Ag", "1b", 0, 0, 0.5], ["Au", "1c", 0.5, 0.5, 0], ["Au", "1d", 0.5, 0.5, 0.5], ["Au", "4i", 0, 0.5, 0.246]], "relaxed_in": "r²SCAN", "starting_structure": "a calculated one from the Alexandria database"}, "ground_state": {"method": "r²SCAN", "program": "dft", "energy_above_hull_meV_per_atom": 12, "magnetic_order": "ferromagnetic"}, "notes_on_the_results": {"notes": ["The free electrons' plasma energy is 5.89 eV (6.0 across c and 5.7 along c). The mean ε₁ first rises through zero at 6.12 eV, but with an ε₂ of 4.1 that is too damped to count as a plasmon. With such a loss a zero counts only if its width is under a fifth of its energy, and this one's width is more than that energy. The mean ε has no plasmon up to 24 eV.", "The mean ε₂ of the transitions between bands is already over 1 at 0.3 eV, the lowest energy that is looked at, so no onset is given.", "The absorption of a small sphere of it in water has no strong, clear peak between 0.5 and 5 eV, but rises to 79 μm² per μm³ by 5 eV. The sphere's plasmon needs ε₁ near −3.5 and a small ε₂.", "From 5.97 eV to 6.29 eV, ε₁ is negative for one polarisation and positive for another, and that is the widest of several such stretches. But to count as hyperbolic it has to be larger in size than ε₂ in both, and no such range is 0.05 eV wide. Within that stretch it comes nearest at 6.08 eV, where ε is −0.12 + 4.2i across c and 0.17 + 4.0i along c."]}, "run_times": {"this_property": ["r²SCAN single point with independent-particle optics (8 atoms, 648 k-points, 324-point k-mesh for the optics, 125 bands, k·p interpolation between the k-points, spin-polarised): 2.0 min on 4 vCPUs (AMD EPYC)."]}}